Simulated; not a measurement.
{"formula": "In2Se", "space_group": "C2/m", "property": "electric field gradients and quadrupole couplings", "method": {"name": "r²SCAN+rVV10", "program": "dft", "known_error": "In our tests on 74 crystals, 83 quadrupole couplings of various elements lay typically 10% from the measured ones, and within 25% four times in five, though small ones can be far off."}, "notes": ["The gradients are for atoms at rest. Vzz is the tensor's principal value of largest size. A coupling is the size of eQVzz/h, for the isotope's tabulated quadrupole moment Q (Stone, IAEA, INDC(NDS)-0833, 2021). A site's number counts its element's sites in the structure's order.", "Spin–orbit coupling is left out, which can move the gradients at and beside In. In our tests it moved some heavy elements' by next to nothing, and Bi's in Bi₂Se₃ by over half."], "caution": "Some of these results are doubtful; see the notes after them.", "structure": {"cell": {"a": 12.519, "b": 4.053, "c": 7.802, "beta": 125.76}, "sites": [["In", "4i", 0.0796, 0, 0.4071], ["In", "4i", 0.2318, 0, 0.2142], ["Se", "4i", 0.4083, 0, 0.1119]], "relaxed_in": "r²SCAN+rVV10", "starting_structure": "a calculated one from the Alexandria database"}, "values": {"sites": {"In1": {"Vzz_1e21_V_per_m2": -7.33, "asymmetry": 0.74, "Vzz_axis": "at 75° to its shortest bond (to Se)", "isotope": "115In", "quadrupole_coupling_size_MHz": 137, "highest_NQR_line_MHz": 21.8}, "In2": {"Vzz_1e21_V_per_m2": -11.4, "asymmetry": 0.13, "Vzz_axis": "towards a neighbouring In", "isotope": "115In", "quadrupole_coupling_size_MHz": 213, "highest_NQR_line_MHz": 35.4}, "Se": {"Vzz_1e21_V_per_m2": -3.98, "asymmetry": 0.32}}}, "ground_state": {"method": "r²SCAN+rVV10", "program": "dft", "energy_above_hull_meV_per_atom": 55, "magnetic_order": "none"}, "notes_on_the_results": {"notes": ["By Löwdin's projections, In1's p orbital along the axis of Vzz holds 0.63 electrons, and the two across it 0.48 each on average; In2's p orbital along the axis of Vzz holds 0.59 electrons, and the two across it 0.48 each on average. These counts move charge from anions to cations, so they compare only between sites with like neighbours, and to about 0.03 electron. In our tests an imbalance of under 0.2 electron followed the gradient poorly.", "At Se, a coarser mesh of k-points may change the gradient by up to a quarter, or by 0.04 × 10²¹ V/m² where it is small.", "The remaining notes are on the crystal's structure and ground state.", "Another structure of this formula, one from Alexandria in space group P-3m1, lies 7 meV per atom below the crystal."]}, "run_times": {"this_property": ["r²SCAN+rVV10 single point with electric field gradients, 2 runs (6 atoms): 17 s (1,176 k-points) and 23 s (2,673 k-points) on 16 vCPUs (AMD EPYC).", "r²SCAN+rVV10 single point (6 atoms, 576 k-points): 12 s on 16 vCPUs (AMD EPYC).", "Together these used 14 vCPU-minutes."]}}